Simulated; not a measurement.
{"formula": "K2Pd2NpS4", "space_group": "C2/m", "property": "plasma frequency and Fermi velocity", "method": {"name": "r²SCAN", "program": "The DFT code and BoltzTraP2 26.3.1", "known_error": "In our tests on 28 metals, its plasma frequencies missed the measured ones by 13% in the median and were mostly too high, most of all in the magnets Fe and FeSn, at 1.7 and 2.6 times the measured."}, "notes": ["BoltzTraP2 interpolated the bands from 392 irreducible k-points. The sums over the Fermi surface are at 300 K, without spin–orbit coupling. The plasma frequency is Drude's, unscreened. All electrons are taken to have one mean free path λ, which isn't calculated. Correlations that make electrons heavier are left out.", "In reality an actinide's 5f bands are much changed by spin–orbit coupling and by correlation, which are left out, so these figures are only a rough guide wherever those bands reach the Fermi level.", "These are the figures of the magnetic order that is given, and can change much with that order.", "The remaining notes are on the crystal's structure and ground state.", "A partly filled 5f shell has several states in r²SCAN, and a calculation can end in one that is up to 0.1 eV per atom above the lowest, with another gap and another ranking of the magnetic orders. In our tests, r²SCAN's volumes for metals with moments on uranium, plutonium or americium ran from 6% too small to 15% too large.", "The ground state's moments on neptunium are the spins alone, without the orbital moments that spin–orbit coupling brings. The real moments on neptunium, and their order, may be quite different, and in many such metals they vanish.", "DFT can miss strong correlation in the 5f bands of neptunium, so the real states at the Fermi level may be quite different.", "r²SCAN can give a metal moments that are too large, or that the real one lacks, and can choose the wrong order."], "caution": "Some of these results are doubtful; see the notes after them.", "values": {"plasma_frequency_eV": 1.69, "rms_fermi_velocity_1e5_m_per_s": 2.84, "resistivity_times_mean_free_path_1e-16_ohm_m2": 49.5, "lowest_plasma_frequency_eV": 0.27, "highest_plasma_frequency_eV": 2.88, "resistivity_times_mean_free_path_along_best_axis_1e-16_ohm_m2": 17.1, "resistivity_times_mean_free_path_along_worst_axis_1e-16_ohm_m2": null}, "structure": {"cell": {"a": 14.73, "b": 4.046, "c": 7.523, "beta": 109.64}, "sites": [["K", "4i", 0.1311, 0, 0.5682], ["Pd", "4i", 0.309, 0, 0.9844], ["Np", "2a", 0, 0, 0], ["S", "4i", 0.1948, 0, 0.1773], ["S", "4i", 0.4852, 0, 0.2336]], "relaxed_in": "r²SCAN", "starting_structure": "a calculated one from the Alexandria database"}, "ground_state": {"method": "r²SCAN", "program": "dft", "energy_above_hull_meV_per_atom": 70, "magnetic_order": "antiferromagnetic"}, "notes_on_the_results": {"notes": ["The plasma frequency is 2.88 eV along b, 0.48 at 9° from a and 0.27 at 9° from the normal to the ab plane, with a root mean square of 1.69. On their own k-mesh, these sums have 0.32 states per eV and atom at the Fermi level.", "The resistivity times λ is 17.1 × 10⁻¹⁶ Ω m² along b, 608 at 6° from a and 2000 at 6° from the normal to the ab plane, with a harmonic mean of 49.5. A product of over 999 isn't given as a value, since it is only rough, and the k-mesh's noise can make it far too low.", "Its free electrons move almost only along one direction. Such a metal often opens a gap by a Peierls distortion, which needs a larger cell or less symmetry than the relaxation allows."]}, "run_times": {"this_property": ["r²SCAN single point with band energies, 5 runs (18 atoms, 240 k-points, spin-polarised): from 76 s (bands at 163 k-points) to 4.3 min (bands at 392 k-points) on 16 vCPUs, summing to 12 min.", "BoltzTraP2, band interpolation and Boltzmann transport, 3 runs (18 atoms, 16 bands): from 3 s (64 irreducible k-points) to 3 s (392 irreducible k-points) on 4 vCPUs (AMD EPYC), summing to 9 s.", "Together these used 3.2 vCPU-hours."]}}